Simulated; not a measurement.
{"what": "Modifying a surface, as before an etch: added Cl, on bare ZrN(100)", "coverage": "16 Cl atoms in the cell, which is 19.1 per nm², or 2 for each (1×1) cell of the unreconstructed face", "series": "The coverage changes, through 1, 2, 4, 6, 8, 12 and 16 in the cell.", "method": "Plane-wave PAW DFT in our DFT code, with a smooth cutoff centred on 570 eV, a shifted 4×4 mesh, a dipole correction, and Gaussian smearing of 0.2 eV, extrapolated to zero. Slabs and gases were relaxed in r²SCAN+rVV10. RPBE and rev-vdW-DF2 are single points on the r²SCAN+rVV10 structures and lattice, and of those only rev-vdW-DF2 has dispersion. The cell keeps the untreated lattice, so a modified layer can be strained. Energies have no zero-point, thermal or spin–orbit terms, and none is a barrier. Each slab's energy had a search for lower electronic states, spin-polarised ones included. Each gas is the lowest of a few shapes, in each functional's own lowest spin, which needn't be the measured ground state.", "starting_surface": "Zr₃₂N₃₂, over 83.8 Å². The slab was cut from the bulk crystal, with 4 atomic layers. The lowest 2 are held at the bulk's places.", "search": "Basin hopping with short anneals, on the learned potentials PET-MAD-XS and PET-MAD-S (1.6), which have no spin, tried 23,755 structures, with the added atoms on the surface, in its bonds and beneath it. From the lowest, 200 more were tried on another learned potential. The lowest structures on like materials and with other added elements were also tried here, first on a learned potential. The surface's own atoms could move, but none was added or lost. A structure didn't count if a molecule had come off, if two like added atoms had bonded, if one lay among the held atoms, or if it stood over 6 Å above the starting top. DFT calculated 10 of them and relaxed 1, with PET-MAD-S choosing the optimiser's steps. DFT ranked them without spin, apart from the few that had a search for lower states, and then tried 7 of the others again with spin. The lowest in this cell needn't be the real surface's form, nor one that it can reach.", "known_errors": "This surface's values haven't been checked against measurements. On elemental metals, r²SCAN+rVV10 overbound 14 measured adatoms by a mean 12% of their bonds (0.41 eV), and RPBE erred by 5%. Against nine measured enthalpies of reactions among main-group gases, the bare electronic energies were off by a mean 2% (0.16 eV) in r²SCAN+rVV10, 8% in RPBE, 5% in rev-vdW-DF2 and 2% in HSE06. Against four of tungsten's fluorides, which also lack spin–orbit coupling, r²SCAN+rVV10 overbound by a mean 7% (0.9 eV). Removal energies haven't been checked against measurements, and aren't etch rates. They can jump by several eV between coverages, with how well the hole heals. Of about 1,600 whose remaining atoms another calculation also reached, a fifth were over 10% lower with the rest in its lowest known form. RPBE's removal energies can be far below the others'. In one test each on Si, TiN and HfO₂, relaxing the slabs in RPBE at its own volume raised them by 1, 5 and 19% (up to 0.65 eV), which closed under a fifth of that difference. A second search, twice as hard and from another seed, ended over 0.05 eV a cell above or below the first in 3 of 78 plain overlayers, and in 33 of 76 rebuilt layers. Those 33 differed by a median 3% of the mean reaction energy (0.04 eV), and four by over 10%. On the same structures and one k-point, VASP differed from our DFT code by a mean 0.7% in both 173 reaction energies (0.01 eV) and 100 removal energies (0.03 eV). Lower structures can still have been missed. A rebuilt layer's shift of levels depends on the structure that its search ended in, which all the methods share. In 76 such layers a second search moved it by a mean 22% (0.24 eV) in r²SCAN+rVV10, and by up to 2 eV, with a change of sign. It moved 78 plain overlayers' shifts by a mean 4%, and seven of those by 0.05 to 0.5 eV.", "doubts": ["Some of these results are doubtful; see the notes after them."], "lowest_structure_in_r²SCAN+rVV10": "Back bonds broken in the cell: 32. Added atoms that lie beneath a neighbour: 8. Atoms other than H, N, O, S and halogens that lie over 1.2 Å from the starting places that they best match: 16 Zr (up to 3.3 Å; 16 lifted by over 1.5 Å, and at most 2.9). With so many moved, another matching of the atoms could give far fewer broken and new bonds. The added atoms have parted a group of 32 of its own atoms from the rest, so which atom came from where is unsure.", "reaction_energies_eV (negative is downhill)": [{"reaction": "1/2 Cl₂(g) → Cl(surface)", "mean_from_the_starting_surface": {"r²SCAN+rVV10": -2.5, "RPBE": -1.74, "rev-vdW-DF2": -2.12}, "methods_on_its_sign": "they agree", "mean_from_12_to_16_in_the_cell": {"r²SCAN+rVV10": -2.6, "RPBE": -1.3, "rev-vdW-DF2": -2.04}}, {"reaction": "Cl(g) → Cl(surface)", "mean_from_the_starting_surface": {"r²SCAN+rVV10": -3.81, "RPBE": -3.04, "rev-vdW-DF2": -3.53}, "methods_on_its_sign": "they agree"}, {"reaction": "HCl(g) → Cl(surface) + 1/2 H₂(g)", "mean_from_the_starting_surface": {"r²SCAN+rVV10": -1.54, "RPBE": -0.84, "rev-vdW-DF2": -1.26}, "methods_on_its_sign": "they agree"}], "taking_off_an_atom": {"about": "The energy to take one atom of the surface into the gas, alone or with ligands from within 5 Å. PET-MAD-S ranked up to 12 unlike atoms that have enough within that reach, mostly with only their own and the nearest others, and DFT relaxed what the easiest of those left behind. That had no further search, so each value is an upper bound on its reaction's energy in this cell. A lone atom was taken from a modified site. Bonds and moves are net changes, since a like atom can drop into the hole. Only these products were tried.", "from_this_surface": [{"leaves_as": "Zr(g)", "its_unpaired_electrons_in_r²SCAN+rVV10": 4, "energy_eV": {"r²SCAN+rVV10": 11.88, "RPBE": 10.46, "rev-vdW-DF2": 12.12}, "methods_on_the_sign": "they agree", "bonds_cut": {"Zr–N": 4, "Zr–Cl": 3}, "atoms_tried": 1, "largest_move_of_the_rest_Å": 0.42, "doubts": ["Some of these results are doubtful; see the notes after them."], "notes_on_the_results": {"doubts": ["In r²SCAN+rVV10 the program warned of: density in vacuum."]}}, {"leaves_as": "ZrCl₄(g)", "its_unpaired_electrons_in_r²SCAN+rVV10": 0, "energy_eV": {"r²SCAN+rVV10": 8.31, "RPBE": 4.19, "rev-vdW-DF2": 7.55}, "methods_on_the_sign": "they agree", "bonds_cut": {"Zr–Cl": 9, "Zr–N": 4}, "its_ligands": "It had 3 of its 4 ligands, and took 1 from other atoms.", "atoms_tried": 1, "largest_move_of_the_rest_Å": 0.29, "doubts": ["Some of these results are doubtful; see the notes after them."], "notes_on_the_results": {"doubts": ["In r²SCAN+rVV10 the program warned of: density in vacuum.", "In RPBE the program warned of: density in vacuum.", "In rev-vdW-DF2 the program warned of: density in vacuum."]}}], "from_the_starting_surface": [{"leaves_as": "Zr(g)", "its_unpaired_electrons_in_r²SCAN+rVV10": 4, "energy_eV": {"r²SCAN+rVV10": 8.88, "RPBE": 8.31, "rev-vdW-DF2": 9.48}, "methods_on_the_sign": "they agree", "bonds_cut": {"Zr–N": 5}, "atoms_tried": 1, "largest_move_of_the_rest_Å": 0.18}]}, "the_modified_layer": {"about": "All in r²SCAN+rVV10, as means over each group. For the surface's own atoms, two numbers are the values before and after the modification. Bonds are judged by distance. A back bond joins two of the starting surface's atoms, other than H and terminal groups, and counts as broken once it's 25% longer or another atom has gone into it. ICOHP (more negative for a stronger covalent bond, and not a bond energy) and the bond order ICOBI come from our DFT code's own, still provisional projection, and compare only between bonds of the same elements. Bader's charges are left out where their basins are in doubt. Löwdin's depend on the projection, and show only trends.", "added_atoms": [{"atoms": "8 Cl, bonded to 4 Zr, with at least one of those over 0.6 Å above it", "height_over_those_Å": -0.82, "Bader_charge_e": -0.77, "Löwdin_charge_e": -0.32, "Cl–Zr": {"length_Å": 2.851, "range_Å": [2.71, 3.06], "ICOHP_eV": -1.73, "ICOBI": 0.24}}, {"atoms": "8 Cl, bonded to 3 Zr", "height_over_those_Å": 1.87, "Bader_charge_e": -0.69, "Löwdin_charge_e": -0.29, "Cl–Zr": {"length_Å": 2.753, "range_Å": [2.65, 2.96], "ICOHP_eV": -2.2, "ICOBI": 0.33}}], "lowest_and_highest_added_atom_over_the_starting_top_Å": [-1.88, 4.67], "mean_distance_to_the_nearest_like_added_atom_Å": {"Cl": 3.24}, "the_surface's_atoms": [{"atoms": "8 Zr, bonded to 1 Cl of the added atoms", "rise_Å": 0.0, "Bader_charge_e": [1.96, 2.06], "change_of_Löwdin_charge_e": 0.12, "back_bonds_an_atom": {"before": 6.0, "kept": 5.0, "broken": 1.0}, "kept_back_bonds": {"to": "N", "length_Å": [2.289, 2.289], "ICOHP_eV": [-3.29, -3.53], "ICOBI": [0.449, 0.537]}}, {"atoms": "16 lifted Zr, bonded to 3 Cl of the added atoms", "rise_Å": 2.71, "Bader_charge_e": [1.95, 2.31], "change_of_Löwdin_charge_e": 0.23, "back_bonds_an_atom": {"before": 5.5, "kept": 4.0, "broken": 1.5}, "kept_back_bonds": {"to": "N", "length_Å": [2.282, 2.107], "ICOHP_eV": [-3.43, -4.94], "ICOBI": [0.509, 0.708]}}], "broken_back_bonds_in_the_cell": 32}, "levels_eV": {"work_function_before_and_after": {"r²SCAN+rVV10": [2.29, 4.42], "RPBE": [2.13, 4.32], "rev-vdW-DF2": [2.72, 4.63]}, "its_change": {"r²SCAN+rVV10": 2.14, "RPBE": 2.19, "rev-vdW-DF2": 1.91}}, "other_structures": {"others_that_r²SCAN+rVV10_relaxed_to_within_0.01_to_0.2_eV_a_cell": 0}, "structure": {"about": "Relaxed in r²SCAN+rVV10, in Cartesian Å, and without its 16 deepest atoms.", "cell": [[9.154, 0.0, 0.0], [0.0, 9.154, 0.0], [0.0, 0.0, 26.0]], "added": ["Cl 1.50 2.64 13.59", "Cl 4.94 3.79 13.59", "Cl 3.79 0.36 13.59", "Cl 8.37 4.93 13.59", "Cl 6.08 7.22 13.59", "Cl 7.23 1.50 13.59", "Cl 2.65 6.08 13.59", "Cl 0.36 8.37 13.59", "Cl 5.06 4.01 7.04", "Cl 7.35 1.73 7.04", "Cl 2.77 6.30 7.04", "Cl 0.48 8.59 7.04", "Cl 4.02 0.48 7.04", "Cl 6.31 7.34 7.04", "Cl 1.73 2.77 7.04", "Cl 8.60 5.06 7.04"], "others": ["Zr 5.41 1.98 11.71", "Zr 8.85 3.12 11.71", "Zr 3.12 4.27 11.71", "Zr 6.56 5.41 11.71", "Zr 0.83 6.56 11.71", "Zr 7.70 8.84 11.71", "Zr 1.98 0.83 11.71", "Zr 4.27 7.70 11.71", "N 3.43 2.29 11.23", "N 6.87 3.43 11.23", "N 0.00 1.14 11.23", "N 1.14 4.58 11.23", "N 2.29 8.01 11.23", "N 8.01 6.87 11.23", "N 4.58 5.72 11.23", "N 5.72 0.00 11.23", "N 3.17 4.32 9.46", "N 5.46 2.03 9.46", "N 7.75 8.90 9.46", "N 0.88 6.61 9.46", "N 8.90 3.17 9.46", "N 4.32 7.74 9.46", "N 2.03 0.88 9.46", "N 6.61 5.46 9.46", "Zr 2.34 8.06 9.05", "Zr 6.92 3.48 9.05", "Zr 0.05 1.19 9.05", "Zr 4.63 5.77 9.05", "Zr 5.77 0.05 9.05", "Zr 1.19 4.63 9.05", "Zr 3.48 2.34 9.05", "Zr 8.06 6.92 9.05", "Zr 4.58 4.58 4.29", "Zr 6.87 6.87 4.29", "Zr 4.58 0.00 4.29", "Zr 6.87 2.29 4.29", "Zr 0.00 4.58 4.29", "Zr 2.29 6.87 4.29", "Zr 0.00 0.00 4.29", "Zr 2.29 2.29 4.29", "N 6.87 4.58 4.29", "N 0.00 6.87 4.29", "N 6.87 0.00 4.29", "N 0.00 2.29 4.29", "N 2.29 4.58 4.29", "N 4.58 6.87 4.29", "N 2.29 0.00 4.29", "N 4.58 2.29 4.29"]}, "second_search": {"method": "A random sample of series was searched again, twice as hard and from another seed, with the same DFT. The rest of this record is the first search's.", "lowest_structure_in_r²SCAN+rVV10": "Back bonds broken in the cell: 32. Added atoms that lie beneath a neighbour: 8. Atoms other than H, N, O, S and halogens that lie over 1.2 Å from the starting places that they best match: 16 Zr (up to 3.3 Å; 16 lifted by over 1.5 Å, and at most 2.9). With so many moved, another matching of the atoms could give far fewer broken and new bonds. The added atoms have parted a group of 32 of its own atoms from the rest, so which atom came from where is unsure.", "mean_energy_of 1/2 Cl₂(g) → Cl(surface), eV": {"r²SCAN+rVV10": -2.5, "RPBE": -1.74, "rev-vdW-DF2": -2.12}, "change_of_the_work_function_eV": {"r²SCAN+rVV10": 2.14, "RPBE": 2.19, "rev-vdW-DF2": 1.91}}, "second_code": {"method": "r²SCAN+rVV10 single points on the same structures, in our DFT code and in VASP (600 eV), in eV. Both use one k-point, so they compare the codes and aren't converged values.", "1/2 Cl₂(g) → Cl(surface)": {"our DFT code": -2.6, "VASP": -2.6}}, "notes_on_the_results": {"doubts": ["In r²SCAN+rVV10 the program warned of: density in vacuum.", "In RPBE the program warned of: density in vacuum.", "In rev-vdW-DF2 the program warned of: density in vacuum.", "An added atom is bonded to a held one, so the slab is thin for this layer.", "In r²SCAN+rVV10 the work function of the slab's held back has moved by -0.22 eV (8%), so the slab is thin for this layer."]}, "run_times": ["r²SCAN+rVV10 relaxation of the starting surface in our DFT code, with other functionals' single points (64 atoms): 1,320 s on 16 vCPUs (AMD EPYC).", "r²SCAN+rVV10 relaxations of a gas in our DFT code, with other functionals' single points, 6 runs (1 to 5 atoms): 29 to 553 s each on 8 vCPUs (AMD EPYC, Intel Xeon).", "relaxations with the treatment undone, on the learned potential PET-MAD-S (1.6): 21 s on 32 vCPUs (AMD EPYC).", "r²SCAN+rVV10 relaxations of the surfaces that products leave behind, in our DFT code, with other functionals' single points, 2 runs (63 to 75 atoms): 654 to 4,500 s each on 32 vCPUs (Intel Xeon).", "basin hopping on the learned potentials PET-MAD-XS and PET-MAD-S (1.6), 4 runs (80 atoms): 1,531 to 3,283 s each on 16 vCPUs (AMD EPYC, Intel Xeon).", "relaxations with a learned potential, and not DFT, 4 runs (80 atoms): 1 to 22 s each on one shared H100.", "r²SCAN+rVV10 relaxations of a coverage's candidates in our DFT code, with other functionals' single points, 4 runs (80 atoms): 1,318 to 2,306 s each on 32 vCPUs (AMD EPYC, Intel Xeon).", "single point with r²SCAN+rVV10 in our DFT code, 2 runs (64 to 80 atoms): 268 to 1,072 s each on 16 vCPUs (AMD EPYC 9755)."]}